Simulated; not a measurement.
{"formula": "NaRu2P2", "space_group": "I4/mmm", "property": "Bader charges", "method": {"name": "r²SCAN, with Bader's analysis of the density", "program": "our DFT code", "known_error": "In our tests on over 100 crystals, our DFT code's and VASP's mean charges of an element differed by 0.01 e in the median, and by about 0.3 e at most, in perchlorates, where our DFT code's match a calculation with all the electrons."}, "notes": ["A Bader charge is not an oxidation state: in a salt it's usually smaller, and in an alloy it also counts how the atoms share the space.", "Our own script averages the atoms' charges, and gives any maximum of the density on a bond between two like atoms of a non-metal or metalloid to those atoms.", "Electrons between the atoms, as in an electride, count as an atom's unless the density has a maximum there."], "values": {"mean_charges_e": {"Na": 0.83, "Ru": -0.11, "P": -0.31}, "mean_basin_volumes_Å3": {"Na": 8.1, "Ru": 17.5, "P": 17.1}}, "structure": {"cell": {"a": 4.033, "c": 9.509}, "sites": [["Na", "2a", 0, 0, 0], ["Ru", "4d", 0, 0.5, 0.25], ["P", "4e", 0, 0, 0.3691]], "relaxed_in": "r²SCAN", "starting_structure": "a calculated one, made by putting other elements into a structure from the Materials Project or the Crystallography Open Database and relaxing it with the learned potential PET-OMat"}, "ground_state": {"method": "r²SCAN", "program": "our DFT code", "energy_above_hull_meV_per_atom": 0, "magnetic_order": "none"}, "run_times": {"this_property": ["Our DFT code, r²SCAN single point with Bader charges (5 atoms, 1,152 k-points): 19 s on 4 vCPUs (Intel Xeon)."]}}